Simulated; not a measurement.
{"formula": "LiYbO2", "space_group": "I4_1/amd", "property": "refractive index and optical absorption", "method": {"name": "r²SCAN by independent particles, moved to HSE06's gap, without excitons, local fields, phonons or spin–orbit coupling", "program": "dft", "known_error": "We have no test on compounds of ytterbium, and in our tests on 54 other crystals with direct gaps over 1.2 eV, it missed the refractive index measured below the gap by 3% on average."}, "notes": ["Spin–orbit coupling, which is left out, splits a partly filled f shell, and may change the gap and this spectrum markedly.", "The onsets share the error of HSE06's gap. We have no test on such magnets, and in our tests on 44 magnetic insulators of 3d metals HSE06 missed the measured gap by 0.7 eV on average.", "The remaining notes are on the crystal's structure and ground state.", "A real form can lie above another if it is made at high pressure or temperature. DFT can also misrank two forms, as r²SCAN puts rutile above anatase, and hcp Co above bcc.", "r²SCAN binds trivalent Yb too weakly, by about 0.6 eV for each Yb atom beyond its usual error, and divalent YbCl₂ by 0.4, in our tests against measurement. It also puts Yb's filled 4f levels too high, which narrows the gap of a compound of divalent Yb or closes it.", "The ground state's two gaps alone don't show whether spin–orbit coupling has inverted the bands.", "Beside the open 4f shell of trivalent Ce, Eu or Yb, the gap in r²SCAN usually opens at the 4f levels, and was 4 to 8 times too narrow in our tests on five oxides.", "With spin–orbit coupling a gap in r²SCAN is usually too narrow, unless the bands are inverted, so it needn't be nearer the real one than the gap without.", "r²SCAN can choose the wrong magnetic order, or give one to a crystal that really has none."], "caution": "Some of these results are doubtful; see the notes after them.", "values": {"refractive_index_at_long_wavelengths": 1.77, "electronic_permittivity": 3.14, "refractive_index_at_589_nm": 1.79, "refractive_index_at_589_nm_by_polarisation": {"across c": 1.8, "along c": 1.78}, "birefringence_at_long_wavelengths": 0.014, "birefringence_at_589_nm": 0.017, "abbe_number": 55, "onset_of_direct_absorption_at_1_per_μm_eV": 4.83, "onset_above_band_gap_eV": 0.03, "onset_of_direct_absorption_at_10_per_μm_eV": 5.18, "direct_absorption_at_589_nm_per_μm": 0, "efficiency_of_an_ideal_solar_cell_0.5_μm_thick_by_direct_absorption_percent": 0.0}, "structure": {"origin_choice": 2, "cell": {"a": 4.371, "c": 10.03}, "sites": [["Li", "4a", 0, 0.75, 0.125], ["Yb", "4b", 0, 0.25, 0.375], ["O", "8e", 0, 0.25, 0.1498]], "relaxed_in": "r²SCAN", "starting_structure": "a calculated one from the Materials Project"}, "ground_state": {"method": "r²SCAN", "program": "dft", "energy_above_hull_meV_per_atom": 14, "magnetic_order": "ferromagnetic", "kind_of_order_is_decided_in_this_method": false}, "notes_on_the_results": {"notes": ["The shift to HSE06's gap, of 4.32 eV, is probably set by d or f levels. It would then be false for the other transitions, and this spectrum far from the real one.", "Every transition is moved up by 4.32 eV, which makes the least direct gap 4.82 eV, as in HSE06. The band gap in HSE06 is 4.80 eV, and without phonons nothing is absorbed between the two.", "The transition across r²SCAN's least direct gap, at Γ, is weak: its Kane energy 2|p|²/m is 0.03 eV, as a mean over polarisations (0.00 across c and 0.08 along c). No transition at that point up to 3.0 eV higher has a mean Kane energy of 1 eV.", "Some polarisation reaches 1 per μm at 4.82 eV, and at 5.00 eV all of them do, a spread of 0.17 eV. By axis, it is first reached at 4.93 eV across c and 4.82 eV along c.", "Up to 12 eV, the mean ε₂, smoothed, has peaks of 1.9 at 5.4 eV, 0.40 at 6.2 eV, 0.66 at 7.3 eV and 0.66 at 7.9 eV.", "The shift exceeds the gap that it corrects, so the strength of the absorption near the edge is uncertain. Where that absorption is strong, the index is uncertain too, even at long wavelengths. In a magnet one shift for all transitions is crude, and those within an ion's own shell, which colour many such crystals, are missing. Its magnetic order, with its orbitals, has less symmetry than the given structure, and so adds to any difference between polarisations. Domains, or warmth, would average that part out. r²SCAN misplaces the f levels of Yb, so the transitions from or to them are unreliable.", "The order of its spins splits polarisations that the given structure makes alike, so the spread of the onsets is unsure, and the birefringence may owe something to that order.", "The remaining notes are on the crystal's structure and ground state.", "The crystal lies 14 meV per atom above another structure of this formula, one built by analogy with a form of LiDyO₂, in space group Pnma.", "The magnetic order is undecided, since no other order was obtained on this structure.", "A distortion to a lower symmetry strains the crystal by up to 0.3% and shifts atoms by up to 0.06 Å, which is averaged out in the structure that is given."]}, "run_times": {"this_property": ["HSE06 single point with band energies (8 atoms, 64 k-points, bands at 4 k-points, spin-polarised): 5.9 min on 16 vCPUs (AMD EPYC).", "r²SCAN single point with independent-particle optics (8 atoms, 384 k-points, 33 empty bands, spin-polarised): 3.2 min on 16 vCPUs (AMD EPYC).", "r²SCAN single point with independent-particle optics (8 atoms, 384 k-points, 1 k-point for the optics, 21 empty bands, spin-polarised): 6.0 min on 4 vCPUs (AMD EPYC).", "r²SCAN single point with independent-particle optics, with its SCF unconverged (8 atoms, 384 k-points, 1 k-point for the optics, 21 empty bands, spin-polarised): 3.6 min on 4 vCPUs (AMD EPYC).", "Together these used 3.1 vCPU-hours."]}}